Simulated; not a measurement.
{"material": "Rh(111) on TiO₂-ended BaTiO₃(001) (cubic perovskite structure)", "family": "metal films on oxides and halides", "design": {"metal": "Rh(111)", "substrate": "BaTiO3(001):TiO2"}, "interface": "Rh(111) on TiO₂-ended BaTiO₃(001) (cubic perovskite structure)", "metal_structure": "fcc", "model": "A clean film on a clean face, at 0 K. It is strained to a common cell with at least six of its atoms to a layer, and never to a smaller one or a multiple of that, even where the two lattices match, so it usually meets the face at many different sites. The work of adhesion is the work to part them, or twice the metal's surface energy if that is less. The contact angle follows from it by the Young–Dupré equation.", "method": "r²SCAN+rVV10 with PAW at 450 eV, in the DFT code. The learned potential PET-MAD searched for the face's reconstruction and the film's placing, and DFT relaxed the lowest that it found, with the ceramic's lower half held and the film's outer layers rigid. There is no dipole correction. Each material's crystal and surface energy, and an insulator's band edges, were calculated once beforehand, and aren't among this design's timed runs.", "check_against_measurements": {"summary": "The work of adhesion was compared with published wetting, mostly read at second hand (Harding 1970, Ogino 1973, Li 1992, Gladkikh 2015, and others). Nearly all is of liquid drops, whose works were divided by 0.78, the median ratio of the liquids' measured tensions to the calculated surface energies. On 46 pairs, changes were 0.73 J/m² off, against 0.84 for predicting none, but changes of substrate alone were no better than predicting none, and Fe, Co and Ni on silica came out about 1 J/m² too low. So the least change is supported only for a change of metal. A single contact angle, fitted to all pairs, does better, at 0.60. Pairs that reacted in the laboratory were left out, though some are allowed here, such as Ti on MgO. The angle was not scored, and the height and the barrier are unchecked. Three pairs that were found later, on Y₂O₃ and BaTiO₃, were missed by 0.4 to 0.6 J/m², and leave those figures nearly as they are. Only 16 of the listed crystals were compared, so the rest are unchecked, as are films of Sb, Bi and compounds.", "properties": {"work of adhesion": {"bar": "missed, with an error in a change of 0.73 J/m² where at most 0.45 was allowed, and 73% of signs right where 80% were needed", "least_change_taken_as_resolved": "0.8 J/m²"}}, "failed": {"a work of adhesion's change between two substrates": "an error in a change of 0.68 J/m², against a bar of 0.45 and 0.60 for predicting no change"}}, "known_limit": "The work to part is the strained film's, while the metal's surface energy is the unstrained one. The contact angle, the cap on the work of adhesion and any interface energy therefore mix the two, and may be biased where the strain changes the film's area by over 5%, as it does in this cell. The size of that bias wasn't calculated.", "warnings": ["A barrier below about 1 eV may be no barrier at all, since r²SCAN's Fermi level stops near its own conduction edge, which lies up to 0.8 eV below HSE06's.", "There is no Hubbard U, and no spin unless the metal is a magnet, so electrons that pass to the oxide's cations are poorly described."], "work_of_adhesion_J_per_m2": 1.96, "work_to_part_J_per_m2": 1.96, "work_to_part_before_sides_relax_J_per_m2": 2.45, "work_to_part_by_PET_MAD_J_per_m2": 1.24, "given_back_as_sides_relax_J_per_m2": {"film": 0.19, "ceramic": 0.3}, "contact_angle_degrees": 105, "metal_surface_energy_J_per_m2": 2.67, "ceramic_surface_energy_mean_of_both_faces_J_per_m2": 1.28, "first_layer_above_highest_ceramic_atom_angstrom": 2.04, "first_layer_to_nearest_ceramic_atom": {"Rh–Ba": {"least_angstrom": 4.19, "mean_angstrom": 4.4, "film_atoms": 12, "film_atoms_near_the_least": 10, "near_means_within_angstrom": 0.35}, "Rh–O": {"least_angstrom": 2.11, "mean_angstrom": 2.28, "film_atoms": 12, "film_atoms_near_the_least": 10, "near_means_within_angstrom": 0.35}, "Rh–Ti": {"least_angstrom": 2.32, "mean_angstrom": 2.71, "film_atoms": 12, "film_atoms_near_the_least": 5, "near_means_within_angstrom": 0.35}}, "in_the_top_angstrom_of_a_cell_of_the_bare_face": "2 O and 1 Ti", "area_angstrom2": 79.3, "film_principal_strains": [0.0513, 0.0116], "angle_as_laid_between_film_shortest_in_plane_bond_and_face_shortest_repeat_degrees": 14.0, "k_mesh": [5, 2, 1], "electron_barrier_with_HSE06_edges_eV": 0.3, "ceramic_HSE06_gap_on_its_mesh_eV": 3.25, "barrier_range_over_the_middle_atoms_eV": 0.44, "barrier_definition": "The bulk's HSE06 conduction edge, lined up on the electrostatic potential at the slab's middle atoms, less the slab's r²SCAN+rVV10 Fermi level. The range is the span of those atoms' line-ups. That span is between single sites of a thin, relaxed slab, and isn't the mean's error. In 173 test designs the innermost atoms alone moved the mean by at most about 0.25 eV.", "bulk_HSE06_and_r2SCAN_edges_seconds_on_16_CPUs": 14, "structure_relaxed_by_PET_MAD": {"cell_angstrom": [[3.982, 3.982, 0.0], [-7.965, 11.947, 0.0], [0.0, 0.0, 29.636]], "elements": ["Ba", "Ba", "Ba", "Ba", "Ba", "O", "O", "O", "O", "O", "Ti", "Ti", "Ti", "Ti", "Ti", "O", "O", "O", "O", "O", "O", "O", "O", "O", "O", "Ba", "Ba", "Ba", "Ba", "Ba", "O", "O", "O", "O", "O", "Ti", "Ti", "Ti", "Ti", "Ti", "O", "O", "O", "O", "O", "O", "O", "O", "O", "O", "Ba", "Ba", "Ba", "Ba", "Ba", "O", "O", "O", "O", "O", "Ti", "Ti", "Ti", "Ti", "Ti", "O", "O", "O", "O", "O", "O", "O", "O", "O", "O", "Rh", "Rh", "Rh", "Rh", "Rh", "Rh", "Rh", "Rh", "Rh", "Rh", "Rh", "Rh", "Rh", "Rh", "Rh", "Rh", "Rh", "Rh", "Rh", "Rh", "Rh", "Rh", "Rh", "Rh", "Rh", "Rh", "Rh", "Rh", "Rh", "Rh", "Rh", "Rh", "Rh", "Rh", "Rh", "Rh", "Rh", "Rh", "Rh", "Rh", "Rh", "Rh", "Rh", "Rh", "Rh", "Rh", "Rh", "Rh"], "positions_angstrom": [[-3.976, 7.972, 5.522], [-3.976, 11.954, 5.522], [0.006, 0.007, 5.522], [0.006, 3.989, 5.522], [0.006, 7.972, 5.522], [-1.995, 9.952, 5.5], [-5.978, 9.952, 5.5], [1.987, 1.987, 5.5], [1.987, 5.97, 5.5], [-1.995, 5.97, 5.5], [-1.978, 9.97, 7.386], [-5.96, 9.97, 7.386], [2.004, 2.006, 7.386], [2.004, 5.988, 7.386], [-1.978, 5.988, 7.386], [-3.99, 9.952, 7.413], [-3.99, 13.934, 7.413], [-0.008, 1.987, 7.413], [-0.008, 5.969, 7.413], [-0.008, 9.952, 7.413], [-1.995, 7.957, 7.413], [-1.995, 11.939, 7.413], [-5.978, 11.939, 7.413], [1.987, 3.974, 7.413], [-1.995, 3.974, 7.413], [-3.982, 7.965, 9.457], [-3.982, 11.947, 9.457], [0.0, 0.0, 9.457], [0.0, 3.982, 9.457], [0.0, 7.965, 9.457], [-1.991, 9.956, 9.457], [-5.974, 9.956, 9.457], [1.991, 1.991, 9.457], [1.991, 5.974, 9.457], [-1.991, 5.974, 9.457], [-2.051, 9.894, 11.392], [-6.015, 9.908, 11.384], [1.939, 1.948, 11.385], [1.928, 5.913, 11.401], [-2.063, 5.903, 11.425], [-3.936, 9.98, 11.446], [-3.924, 13.98, 11.452], [0.052, 2.012, 11.454], [0.048, 5.995, 11.473], [-3.946, 5.99, 11.472], [-1.974, 8.015, 11.465], [-1.967, 11.998, 11.456], [-5.929, 12.001, 11.45], [2.015, 4.026, 11.444], [-1.974, 4.022, 11.478], [-4.002, 7.94, 13.476], [-3.961, 11.971, 13.422], [-7.943, 11.957, 13.425], [-0.013, 3.963, 13.476], [-0.059, 7.909, 13.493], [-2.006, 9.994, 13.506], [-5.931, 9.998, 13.48], [2.026, 2.028, 13.477], [2.035, 5.952, 13.498], [-1.998, 6.002, 13.5], [-2.068, 9.922, 15.424], [-5.959, 10.011, 15.394], [-5.913, 13.916, 15.395], [1.979, 5.904, 15.426], [-2.119, 5.802, 15.464], [-3.944, 10.326, 15.53], [-3.947, 13.8, 15.489], [0.169, 2.238, 15.571], [0.073, 5.789, 15.562], [-0.062, 9.927, 15.505], [-2.191, 8.051, 15.559], [-1.778, 12.122, 15.559], [-6.124, 11.99, 15.493], [2.361, 4.042, 15.525], [-2.056, 3.961, 15.383], [0.308, 5.006, 17.667], [0.808, 2.311, 17.628], [-6.305, 11.669, 17.593], [-3.736, 10.8, 17.605], [-2.897, 8.206, 17.653], [-2.264, 5.618, 17.884], [2.273, 6.985, 17.76], [2.871, 4.188, 17.596], [-4.206, 13.603, 17.584], [-1.69, 12.658, 17.619], [-0.811, 10.192, 17.674], [-0.297, 7.604, 17.81], [0.792, 6.465, 19.865], [1.419, 3.801, 19.77], [-5.84, 13.143, 19.775], [-3.238, 12.402, 19.765], [-2.522, 9.822, 19.783], [-1.854, 7.178, 19.892], [-1.158, 4.485, 19.912], [3.395, 5.76, 19.82], [-3.851, 15.116, 19.756], [-5.232, 10.426, 19.765], [-0.492, 11.813, 19.81], [0.113, 9.108, 19.901], [1.248, 8.0, 21.948], [1.912, 5.345, 21.948], [2.576, 2.69, 21.948], [-2.734, 13.973, 21.948], [-2.07, 11.318, 21.948], [-1.407, 8.663, 21.948], [-0.743, 6.008, 21.948], [-0.079, 3.353, 21.948], [0.585, 0.698, 21.948], [-4.725, 11.982, 21.948], [-4.062, 9.327, 21.948], [-3.398, 6.672, 21.948], [0.363, 4.902, 24.136], [1.027, 2.247, 24.136], [-6.274, 11.539, 24.136], [-3.619, 10.876, 24.136], [-2.955, 8.221, 24.136], [-2.292, 5.566, 24.136], [2.354, 6.893, 24.136], [3.018, 4.238, 24.136], [-4.283, 13.531, 24.136], [-1.628, 12.867, 24.136], [-0.964, 10.212, 24.136], [-0.3, 7.557, 24.136]]}, "structure_relaxed_by_DFT": {"cell_angstrom": [[3.982, 3.982, 0.0], [-7.965, 11.947, 0.0], [0.0, 0.0, 29.636]], "elements": ["Ba", "Ba", "Ba", "Ba", "Ba", "O", "O", "O", "O", "O", "Ti", "Ti", "Ti", "Ti", "Ti", "O", "O", "O", "O", "O", "O", "O", "O", "O", "O", "Ba", "Ba", "Ba", "Ba", "Ba", "O", "O", "O", "O", "O", "Ti", "Ti", "Ti", "Ti", "Ti", "O", "O", "O", "O", "O", "O", "O", "O", "O", "O", "Ba", "Ba", "Ba", "Ba", "Ba", "O", "O", "O", "O", "O", "Ti", "Ti", "Ti", "Ti", "Ti", "O", "O", "O", "O", "O", "O", "O", "O", "O", "O", "Rh", "Rh", "Rh", "Rh", "Rh", "Rh", "Rh", "Rh", "Rh", "Rh", "Rh", "Rh", "Rh", "Rh", "Rh", "Rh", "Rh", "Rh", "Rh", "Rh", "Rh", "Rh", "Rh", "Rh", "Rh", "Rh", "Rh", "Rh", "Rh", "Rh", "Rh", "Rh", "Rh", "Rh", "Rh", "Rh", "Rh", "Rh", "Rh", "Rh", "Rh", "Rh", "Rh", "Rh", "Rh", "Rh", "Rh", "Rh"], "positions_angstrom": [[-3.976, 7.972, 5.522], [-3.976, 11.954, 5.522], [0.006, 0.007, 5.522], [0.006, 3.989, 5.522], [0.006, 7.972, 5.522], [-1.995, 9.952, 5.5], [-5.978, 9.952, 5.5], [1.987, 1.987, 5.5], [1.987, 5.97, 5.5], [-1.995, 5.97, 5.5], [-1.978, 9.97, 7.386], [-5.96, 9.97, 7.386], [2.004, 2.006, 7.386], [2.004, 5.988, 7.386], [-1.978, 5.988, 7.386], [-3.99, 9.952, 7.413], [-3.99, 13.934, 7.413], [-0.008, 1.987, 7.413], [-0.008, 5.969, 7.413], [-0.008, 9.952, 7.413], [-1.995, 7.957, 7.413], [-1.995, 11.939, 7.413], [-5.978, 11.939, 7.413], [1.987, 3.974, 7.413], [-1.995, 3.974, 7.413], [-3.982, 7.965, 9.457], [-3.982, 11.947, 9.457], [0.0, 0.0, 9.457], [0.0, 3.982, 9.457], [0.0, 7.965, 9.457], [-1.991, 9.956, 9.457], [-5.974, 9.956, 9.457], [1.991, 1.991, 9.457], [1.991, 5.974, 9.457], [-1.991, 5.974, 9.457], [-2.041, 9.891, 11.407], [-6.011, 9.902, 11.395], [1.942, 1.946, 11.395], [1.935, 5.923, 11.403], [-2.053, 5.909, 11.428], [-3.936, 9.971, 11.435], [-3.929, 13.974, 11.43], [0.043, 2.014, 11.438], [0.041, 6.0, 11.469], [-3.945, 5.988, 11.457], [-1.966, 8.001, 11.467], [-1.966, 11.987, 11.442], [-5.934, 11.998, 11.429], [2.01, 4.028, 11.435], [-1.97, 4.02, 11.455], [-3.995, 7.939, 13.475], [-3.961, 11.968, 13.407], [-7.94, 11.949, 13.401], [0.0, 3.973, 13.467], [-0.022, 7.933, 13.518], [-1.991, 9.98, 13.461], [-5.941, 9.989, 13.426], [2.021, 2.015, 13.424], [2.032, 5.981, 13.456], [-2.015, 5.949, 13.484], [-2.057, 9.95, 15.397], [-5.952, 10.015, 15.364], [-5.909, 13.914, 15.362], [2.055, 5.906, 15.386], [-2.006, 5.899, 15.48], [-3.973, 10.248, 15.442], [-3.967, 13.82, 15.414], [0.112, 2.16, 15.471], [0.028, 5.829, 15.508], [-0.088, 9.946, 15.52], [-2.147, 8.0, 15.51], [-1.852, 12.081, 15.473], [-6.115, 11.975, 15.416], [2.273, 4.005, 15.432], [-2.026, 3.921, 15.508], [0.302, 5.037, 17.544], [0.772, 2.316, 17.513], [-6.35, 11.65, 17.499], [-3.754, 10.816, 17.512], [-2.938, 8.228, 17.55], [-2.309, 5.63, 17.769], [2.22, 7.06, 17.586], [2.829, 4.189, 17.495], [-4.24, 13.612, 17.491], [-1.747, 12.648, 17.515], [-0.812, 10.22, 17.561], [-0.353, 7.604, 17.681], [0.759, 6.472, 19.743], [1.389, 3.799, 19.655], [-5.883, 13.132, 19.676], [-3.27, 12.403, 19.654], [-2.543, 9.814, 19.686], [-1.888, 7.176, 19.789], [-1.184, 4.48, 19.795], [3.358, 5.786, 19.7], [-3.885, 15.116, 19.645], [-5.253, 10.423, 19.67], [-0.528, 11.806, 19.697], [0.059, 9.095, 19.8], [1.21, 8.004, 21.825], [1.874, 5.349, 21.825], [2.538, 2.694, 21.825], [-2.772, 13.978, 21.825], [-2.108, 11.323, 21.825], [-1.444, 8.668, 21.825], [-0.781, 6.013, 21.825], [-0.117, 3.358, 21.825], [0.547, 0.703, 21.825], [-4.763, 11.986, 21.825], [-4.1, 9.332, 21.825], [-3.436, 6.676, 21.825], [0.325, 4.907, 24.012], [0.989, 2.252, 24.012], [-6.312, 11.544, 24.012], [-3.657, 10.88, 24.012], [-2.993, 8.225, 24.012], [-2.33, 5.57, 24.012], [2.317, 6.898, 24.012], [2.98, 4.243, 24.012], [-4.321, 13.535, 24.012], [-1.666, 12.871, 24.012], [-1.002, 10.216, 24.012], [-0.338, 7.562, 24.012]]}, "run_times": ["search of a film's placings with PET-MAD (123 atoms): 182 s on 16 vCPUs (AMD EPYC).", "r²SCAN+rVV10 relaxation of a slab, 5 runs (48 to 123 atoms): 48 to 680 s each on 16 vCPUs (AMD EPYC, Intel Xeon).", "r²SCAN+rVV10 levels of a slab (123 atoms): 214 s on 16 vCPUs (Intel Xeon)."]}